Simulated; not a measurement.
{"formula": "TmPd2Si2", "space_group": "I4/mmm", "property": "plasma frequency and Fermi velocity", "method": {"name": "r²SCAN", "program": "Our DFT code and BoltzTraP2 26.3.1", "known_error": "In our tests on 28 metals, its plasma frequencies missed the measured ones by 13% in the median and were mostly too high, most of all in the magnets Fe and FeSn, at 1.7 and 2.6 times the measured."}, "notes": ["BoltzTraP2 interpolated the bands from 264 irreducible k-points. The sums over the Fermi surface are at 300 K, without spin–orbit coupling. The plasma frequency is Drude's, unscreened. All electrons are taken to have one mean free path λ, which isn't calculated. Correlations that make electrons heavier are left out.", "The remaining notes are on the crystal's structure and ground state.", "Tm is calculated as trivalent, with its 4f electrons held in the core, so their moment and levels are left out. Its PAW file is pslibrary's, regenerated with an added f projector that was set by agreement with VASP."], "structure": {"cell": {"a": 4.098, "c": 9.902}, "sites": [["Tm", "2a", 0, 0, 0], ["Pd", "4d", 0, 0.5, 0.25], ["Si", "4e", 0, 0, 0.3842]], "relaxed_in": "r²SCAN", "starting_structure": "a calculated one from the Materials Project"}, "values": {"plasma_frequency_eV": 5.61, "rms_fermi_velocity_1e5_m_per_s": 6.96, "resistivity_times_mean_free_path_1e-16_ohm_m2": 11.1, "lowest_plasma_frequency_eV": 4.78, "highest_plasma_frequency_eV": 6.98, "resistivity_times_mean_free_path_along_best_axis_1e-16_ohm_m2": 7.58, "resistivity_times_mean_free_path_along_worst_axis_1e-16_ohm_m2": 14.4}, "ground_state": {"method": "r²SCAN", "program": "our DFT code", "energy_above_hull_meV_per_atom": 0, "magnetic_order_without_4f_moments": "none"}, "notes_on_the_results": {"notes": ["The plasma frequency is 4.78 eV in the ab plane and 6.98 along c, with a root mean square of 5.61.", "The resistivity times λ is 14.4 × 10⁻¹⁶ Ω m² in the ab plane and 7.58 along c, with a harmonic mean of 11.1."]}, "run_times": {"this_property": ["Our DFT code, r²SCAN single point with band energies, 3 runs (5 atoms, 512 k-points): from 8 s (bands at 89 k-points) to 17 s (bands at 320 k-points) on 4 vCPUs, summing to 38 s.", "BoltzTraP2, band interpolation and Boltzmann transport, 2 runs (5 atoms, 3 bands): 9 s (89 irreducible k-points) and 9 s (264 irreducible k-points) on 4 vCPUs (AMD EPYC).", "Together these used 3.7 vCPU-minutes."]}}